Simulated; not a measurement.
{"series": "on hydroxylated bixbyite In₂O₃(111), with 3.4 bridging OH per nm²: MCl₃ binds at O–H and loses Cl as HCl", "what_changes": "the central atom M", "about": "These values are gathered from the members' own records, and the series may have further members that aren't given here. A pair of members is compared in the methods that have both. The methods disagree on it if two put it in opposite orders, each by more than any stated margin, and it's otherwise too close to tell if one is within that margin. Signs are counted likewise. A percentage is null where the mean size is within the margin. Agreement between methods doesn't show that they're right.", "quantities": [{"quantity": "the barrier from the lowest earlier minimum on the surface to the saddle, in eV", "methods_and_checks": ["Plane-wave PAW DFT on slabs in the DFT code, with no zero-point terms. A learned potential proposed the structures, r²SCAN+rVV10 converged them, and any other method is a single point on those. This sort of step missed our check against measurements. Against 4 measured apparent activation energies, of silanes with silica's OH and of water with Al–CH₃, with zero-point terms added, r²SCAN+rVV10 was off by 0.27 eV on average (31% of their mean size), and too low in 2. On the same structures the error was 0.26 eV (30%) in HSE06-D3(BJ), 0.28 eV (33%) in rev-vdW-DF2, 0.48 eV (56%) in RPBE. Of 5 differences over 0.3 eV between those cases, r²SCAN+rVV10 had the right sign in 3, and was off by 0.45 eV (55%) on average. One reference was measured in supercritical CO₂, and one is our slope through two measured rates. No barrier of a metal precursor, or on a nitride, was checked. As a rough test of energies, one molecule's ligand exchanges in r²SCAN+rVV10 released this share of a whole cycle's measured heat, which includes the film's condensation: 72% for Al₂O₃. RPBE has no dispersion term, so can put a state that dispersion binds, as it does a large adsorbed molecule, far too high. The methods' agreement is therefore also counted without it."], "members": [{"member": "Al (monomer)", "note": "Its own record lists a doubt. Its saddle is very loose, or another motion's.", "r²SCAN+rVV10": 1.18, "HSE06-D3(BJ)": 1.1, "rev-vdW-DF2": 1.12, "RPBE": 1.15, "ωB97M-V": 1.2}, {"member": "Ga (monomer)", "note": "Only a part of the step has a saddle."}, {"member": "In (monomer)", "note": "Its own record lists a doubt. Its saddle is very loose, or another motion's.", "r²SCAN+rVV10": 1.76, "HSE06-D3(BJ)": 1.74, "rev-vdW-DF2": 1.56, "RPBE": 1.41, "ωB97M-V": 1.79}], "agreement": {"margin": 0.03, "all methods but RPBE": {"on_each_member's_sign": {"agree": 2, "disagree": 0}, "on_each_pair's_order": {"agree": 1, "disagree": 0}}, "all methods": {"on_each_member's_sign": {"agree": 2, "disagree": 0}, "on_each_pair's_order": {"agree": 1, "disagree": 0}}, "HSE06-D3(BJ) against r²SCAN+rVV10": {"on_each_member's_sign": {"agree": 2, "disagree": 0}, "on_each_pair's_order": {"agree": 1, "disagree": 0}, "mean_difference": -0.05, "mean_absolute_difference_as_percent_of_the_mean_size": 3.4, "mean_absolute_difference_in_changes_between_members_as_percent_of_their_mean_size": 10.3}, "rev-vdW-DF2 against r²SCAN+rVV10": {"on_each_member's_sign": {"agree": 2, "disagree": 0}, "on_each_pair's_order": {"agree": 1, "disagree": 0}, "mean_difference": -0.13, "mean_absolute_difference_as_percent_of_the_mean_size": 8.8, "mean_absolute_difference_in_changes_between_members_as_percent_of_their_mean_size": 24.1}, "ωB97M-V against r²SCAN+rVV10": {"on_each_member's_sign": {"agree": 2, "disagree": 0}, "on_each_pair's_order": {"agree": 1, "disagree": 0}, "mean_difference": 0.025, "mean_absolute_difference_as_percent_of_the_mean_size": 1.7, "mean_absolute_difference_in_changes_between_members_as_percent_of_their_mean_size": 1.7}, "RPBE against r²SCAN+rVV10": {"on_each_member's_sign": {"agree": 2, "disagree": 0}, "on_each_pair's_order": {"agree": 1, "disagree": 0}, "mean_difference": -0.19, "mean_absolute_difference_as_percent_of_the_mean_size": 12.9, "mean_absolute_difference_in_changes_between_members_as_percent_of_their_mean_size": 55.2}}}, {"quantity": "the largest rise on the whole way from the reactants to the products, any desorption included, in eV", "methods_and_checks": ["Plane-wave PAW DFT on slabs in the DFT code, with no zero-point terms. A learned potential proposed the structures, r²SCAN+rVV10 converged them, and any other method is a single point on those. This sort of step missed our check against measurements. Against 4 measured apparent activation energies, of silanes with silica's OH and of water with Al–CH₃, with zero-point terms added, r²SCAN+rVV10 was off by 0.27 eV on average (31% of their mean size), and too low in 2. On the same structures the error was 0.26 eV (30%) in HSE06-D3(BJ), 0.28 eV (33%) in rev-vdW-DF2, 0.48 eV (56%) in RPBE. Of 5 differences over 0.3 eV between those cases, r²SCAN+rVV10 had the right sign in 3, and was off by 0.45 eV (55%) on average. One reference was measured in supercritical CO₂, and one is our slope through two measured rates. No barrier of a metal precursor, or on a nitride, was checked. As a rough test of energies, one molecule's ligand exchanges in r²SCAN+rVV10 released this share of a whole cycle's measured heat, which includes the film's condensation: 72% for Al₂O₃. RPBE has no dispersion term, so can put a state that dispersion binds, as it does a large adsorbed molecule, far too high. The methods' agreement is therefore also counted without it."], "members": [{"member": "Al (monomer)", "note": "Its own record lists a doubt.", "r²SCAN+rVV10": 1.52, "HSE06-D3(BJ)": 1.45, "rev-vdW-DF2": 1.39, "RPBE": 1.15, "ωB97M-V": 1.53}, {"member": "Ga (monomer)", "note": "Other bonds changed too, so its value isn't this step's."}, {"member": "In (monomer)", "note": "Its own record lists a doubt.", "r²SCAN+rVV10": 2.26, "HSE06-D3(BJ)": 2.24, "rev-vdW-DF2": 1.98, "RPBE": 1.47, "ωB97M-V": 2.26}], "agreement": {"margin": 0.03, "all methods but RPBE": {"on_each_member's_sign": {"agree": 2, "disagree": 0}, "on_each_pair's_order": {"agree": 1, "disagree": 0}}, "all methods": {"on_each_member's_sign": {"agree": 2, "disagree": 0}, "on_each_pair's_order": {"agree": 1, "disagree": 0}}, "HSE06-D3(BJ) against r²SCAN+rVV10": {"on_each_member's_sign": {"agree": 2, "disagree": 0}, "on_each_pair's_order": {"agree": 1, "disagree": 0}, "mean_difference": -0.045, "mean_absolute_difference_as_percent_of_the_mean_size": 2.4, "mean_absolute_difference_in_changes_between_members_as_percent_of_their_mean_size": 6.8}, "rev-vdW-DF2 against r²SCAN+rVV10": {"on_each_member's_sign": {"agree": 2, "disagree": 0}, "on_each_pair's_order": {"agree": 1, "disagree": 0}, "mean_difference": -0.205, "mean_absolute_difference_as_percent_of_the_mean_size": 10.8, "mean_absolute_difference_in_changes_between_members_as_percent_of_their_mean_size": 20.3}, "ωB97M-V against r²SCAN+rVV10": {"on_each_member's_sign": {"agree": 2, "disagree": 0}, "on_each_pair's_order": {"agree": 1, "disagree": 0}, "mean_difference": 0.005, "mean_absolute_difference_as_percent_of_the_mean_size": 0.3, "mean_absolute_difference_in_changes_between_members_as_percent_of_their_mean_size": 1.4}, "RPBE against r²SCAN+rVV10": {"on_each_member's_sign": {"agree": 2, "disagree": 0}, "on_each_pair's_order": {"agree": 1, "disagree": 0}, "mean_difference": -0.58, "mean_absolute_difference_as_percent_of_the_mean_size": 30.7, "mean_absolute_difference_in_changes_between_members_as_percent_of_their_mean_size": 56.8}}}, {"quantity": "the saddle's energy from the gas, in eV", "methods_and_checks": ["Plane-wave PAW DFT on slabs in the DFT code, with no zero-point terms. A learned potential proposed the structures, r²SCAN+rVV10 converged them, and any other method is a single point on those. This sort of step missed our check against measurements. Against 4 measured apparent activation energies, of silanes with silica's OH and of water with Al–CH₃, with zero-point terms added, r²SCAN+rVV10 was off by 0.27 eV on average (31% of their mean size), and too low in 2. On the same structures the error was 0.26 eV (30%) in HSE06-D3(BJ), 0.28 eV (33%) in rev-vdW-DF2, 0.48 eV (56%) in RPBE. Of 5 differences over 0.3 eV between those cases, r²SCAN+rVV10 had the right sign in 3, and was off by 0.45 eV (55%) on average. One reference was measured in supercritical CO₂, and one is our slope through two measured rates. No barrier of a metal precursor, or on a nitride, was checked. As a rough test of energies, one molecule's ligand exchanges in r²SCAN+rVV10 released this share of a whole cycle's measured heat, which includes the film's condensation: 72% for Al₂O₃. RPBE has no dispersion term, so can put a state that dispersion binds, as it does a large adsorbed molecule, far too high. The methods' agreement is therefore also counted without it."], "members": [{"member": "Al (monomer)", "note": "Its own record lists a doubt. Its saddle is very loose, or another motion's.", "r²SCAN+rVV10": -2.06, "HSE06-D3(BJ)": -2.28, "rev-vdW-DF2": -1.69, "RPBE": -0.6, "ωB97M-V": -2.07}, {"member": "Ga (monomer)", "note": "Only a part of the step has a saddle."}, {"member": "In (monomer)", "note": "Its own record lists a doubt. Its saddle is very loose, or another motion's.", "r²SCAN+rVV10": -1.06, "HSE06-D3(BJ)": -1.07, "rev-vdW-DF2": -0.7, "RPBE": 0.44, "ωB97M-V": -0.95}], "agreement": {"margin": 0.03, "all methods but RPBE": {"on_each_member's_sign": {"agree": 2, "disagree": 0}, "on_each_pair's_order": {"agree": 1, "disagree": 0}}, "all methods": {"on_each_member's_sign": {"agree": 1, "disagree": 1}, "on_each_pair's_order": {"agree": 1, "disagree": 0}}, "HSE06-D3(BJ) against r²SCAN+rVV10": {"on_each_member's_sign": {"agree": 2, "disagree": 0}, "on_each_pair's_order": {"agree": 1, "disagree": 0}, "mean_difference": -0.115, "mean_absolute_difference_as_percent_of_the_mean_size": 7.4, "mean_absolute_difference_in_changes_between_members_as_percent_of_their_mean_size": 21.0}, "rev-vdW-DF2 against r²SCAN+rVV10": {"on_each_member's_sign": {"agree": 2, "disagree": 0}, "on_each_pair's_order": {"agree": 1, "disagree": 0}, "mean_difference": 0.365, "mean_absolute_difference_as_percent_of_the_mean_size": 23.4, "mean_absolute_difference_in_changes_between_members_as_percent_of_their_mean_size": 1.0}, "ωB97M-V against r²SCAN+rVV10": {"on_each_member's_sign": {"agree": 2, "disagree": 0}, "on_each_pair's_order": {"agree": 1, "disagree": 0}, "mean_difference": 0.05, "mean_absolute_difference_as_percent_of_the_mean_size": 3.8, "mean_absolute_difference_in_changes_between_members_as_percent_of_their_mean_size": 12.0}, "RPBE against r²SCAN+rVV10": {"on_each_member's_sign": {"agree": 1, "disagree": 1}, "on_each_pair's_order": {"agree": 1, "disagree": 0}, "mean_difference": 1.48, "mean_absolute_difference_as_percent_of_the_mean_size": 94.9, "mean_absolute_difference_in_changes_between_members_as_percent_of_their_mean_size": 4.0}}}, {"quantity": "the adsorption energy, in eV", "methods_and_checks": ["Plane-wave PAW DFT on slabs in the DFT code, with no zero-point terms. A learned potential proposed the structures, r²SCAN+rVV10 converged them, and any other method is a single point on those. This sort of step missed our check against measurements. Against 4 measured apparent activation energies, of silanes with silica's OH and of water with Al–CH₃, with zero-point terms added, r²SCAN+rVV10 was off by 0.27 eV on average (31% of their mean size), and too low in 2. On the same structures the error was 0.26 eV (30%) in HSE06-D3(BJ), 0.28 eV (33%) in rev-vdW-DF2, 0.48 eV (56%) in RPBE. Of 5 differences over 0.3 eV between those cases, r²SCAN+rVV10 had the right sign in 3, and was off by 0.45 eV (55%) on average. One reference was measured in supercritical CO₂, and one is our slope through two measured rates. No barrier of a metal precursor, or on a nitride, was checked. As a rough test of energies, one molecule's ligand exchanges in r²SCAN+rVV10 released this share of a whole cycle's measured heat, which includes the film's condensation: 72% for Al₂O₃. RPBE has no dispersion term, so can put a state that dispersion binds, as it does a large adsorbed molecule, far too high. The methods' agreement is therefore also counted without it."], "members": [{"member": "Al (monomer)", "note": "Its own record lists a doubt.", "r²SCAN+rVV10": -3.23, "HSE06-D3(BJ)": -3.37, "rev-vdW-DF2": -2.81, "RPBE": -1.75, "ωB97M-V": -3.27}, {"member": "Ga (monomer)", "note": "Its own record lists a doubt.", "r²SCAN+rVV10": -2.73, "HSE06-D3(BJ)": -2.82, "rev-vdW-DF2": -2.28, "RPBE": -1.22, "ωB97M-V": -2.73}, {"member": "In (monomer)", "note": "Its own record lists a doubt.", "r²SCAN+rVV10": -2.83, "HSE06-D3(BJ)": -2.81, "rev-vdW-DF2": -2.26, "RPBE": -0.97, "ωB97M-V": -2.74}], "agreement": {"margin": 0.03, "all methods but RPBE": {"on_each_member's_sign": {"agree": 3, "disagree": 0}, "on_each_pair's_order": {"agree": 2, "disagree": 0, "too_close_to_tell": 1}}, "all methods": {"on_each_member's_sign": {"agree": 3, "disagree": 0}, "on_each_pair's_order": {"agree": 2, "disagree": 1}}, "HSE06-D3(BJ) against r²SCAN+rVV10": {"on_each_member's_sign": {"agree": 3, "disagree": 0}, "on_each_pair's_order": {"agree": 2, "disagree": 0, "too_close_to_tell": 1}, "mean_difference": -0.07, "mean_absolute_difference_as_percent_of_the_mean_size": 2.8, "mean_absolute_difference_in_changes_between_members_as_percent_of_their_mean_size": 32.0}, "rev-vdW-DF2 against r²SCAN+rVV10": {"on_each_member's_sign": {"agree": 3, "disagree": 0}, "on_each_pair's_order": {"agree": 2, "disagree": 0, "too_close_to_tell": 1}, "mean_difference": 0.48, "mean_absolute_difference_as_percent_of_the_mean_size": 16.4, "mean_absolute_difference_in_changes_between_members_as_percent_of_their_mean_size": 30.0}, "ωB97M-V against r²SCAN+rVV10": {"on_each_member's_sign": {"agree": 3, "disagree": 0}, "on_each_pair's_order": {"agree": 2, "disagree": 0, "too_close_to_tell": 1}, "mean_difference": 0.0167, "mean_absolute_difference_as_percent_of_the_mean_size": 1.5, "mean_absolute_difference_in_changes_between_members_as_percent_of_their_mean_size": 26.0}, "RPBE against r²SCAN+rVV10": {"on_each_member's_sign": {"agree": 3, "disagree": 0}, "on_each_pair's_order": {"agree": 2, "disagree": 1}, "mean_difference": 1.62, "mean_absolute_difference_as_percent_of_the_mean_size": 55.2, "mean_absolute_difference_in_changes_between_members_as_percent_of_their_mean_size": 76.0}}}, {"quantity": "the reaction energy, in eV", "methods_and_checks": ["Plane-wave PAW DFT on slabs in the DFT code, with no zero-point terms. A learned potential proposed the structures, r²SCAN+rVV10 converged them, and any other method is a single point on those. This sort of step missed our check against measurements. Against 4 measured apparent activation energies, of silanes with silica's OH and of water with Al–CH₃, with zero-point terms added, r²SCAN+rVV10 was off by 0.27 eV on average (31% of their mean size), and too low in 2. On the same structures the error was 0.26 eV (30%) in HSE06-D3(BJ), 0.28 eV (33%) in rev-vdW-DF2, 0.48 eV (56%) in RPBE. Of 5 differences over 0.3 eV between those cases, r²SCAN+rVV10 had the right sign in 3, and was off by 0.45 eV (55%) on average. One reference was measured in supercritical CO₂, and one is our slope through two measured rates. No barrier of a metal precursor, or on a nitride, was checked. As a rough test of energies, one molecule's ligand exchanges in r²SCAN+rVV10 released this share of a whole cycle's measured heat, which includes the film's condensation: 72% for Al₂O₃. RPBE has no dispersion term, so can put a state that dispersion binds, as it does a large adsorbed molecule, far too high. The methods' agreement is therefore also counted without it."], "members": [{"member": "Al (monomer)", "note": "Its own record lists a doubt.", "r²SCAN+rVV10": -1.9, "HSE06-D3(BJ)": -2.11, "rev-vdW-DF2": -1.69, "RPBE": -1.13, "ωB97M-V": -1.91}, {"member": "Ga (monomer)", "note": "Its own record lists a doubt.", "r²SCAN+rVV10": -1.12, "HSE06-D3(BJ)": -1.27, "rev-vdW-DF2": -0.89, "RPBE": -0.35, "ωB97M-V": -1.1}, {"member": "In (monomer)", "note": "Its own record lists a doubt.", "r²SCAN+rVV10": -0.79, "HSE06-D3(BJ)": -0.93, "rev-vdW-DF2": -0.6, "RPBE": -0.09, "ωB97M-V": -0.75}], "agreement": {"margin": 0.03, "all methods but RPBE": {"on_each_member's_sign": {"agree": 3, "disagree": 0}, "on_each_pair's_order": {"agree": 3, "disagree": 0}}, "all methods": {"on_each_member's_sign": {"agree": 3, "disagree": 0}, "on_each_pair's_order": {"agree": 3, "disagree": 0}}, "HSE06-D3(BJ) against r²SCAN+rVV10": {"on_each_member's_sign": {"agree": 3, "disagree": 0}, "on_each_pair's_order": {"agree": 3, "disagree": 0}, "mean_difference": -0.167, "mean_absolute_difference_as_percent_of_the_mean_size": 13.1, "mean_absolute_difference_in_changes_between_members_as_percent_of_their_mean_size": 6.3}, "rev-vdW-DF2 against r²SCAN+rVV10": {"on_each_member's_sign": {"agree": 3, "disagree": 0}, "on_each_pair's_order": {"agree": 3, "disagree": 0}, "mean_difference": 0.21, "mean_absolute_difference_as_percent_of_the_mean_size": 16.5, "mean_absolute_difference_in_changes_between_members_as_percent_of_their_mean_size": 3.6}, "ωB97M-V against r²SCAN+rVV10": {"on_each_member's_sign": {"agree": 3, "disagree": 0}, "on_each_pair's_order": {"agree": 3, "disagree": 0}, "mean_difference": 0.0167, "mean_absolute_difference_as_percent_of_the_mean_size": 1.8, "mean_absolute_difference_in_changes_between_members_as_percent_of_their_mean_size": 4.5}, "RPBE against r²SCAN+rVV10": {"on_each_member's_sign": {"agree": 3, "disagree": 0}, "on_each_pair's_order": {"agree": 3, "disagree": 0}, "mean_difference": 0.747, "mean_absolute_difference_as_percent_of_the_mean_size": 58.8, "mean_absolute_difference_in_changes_between_members_as_percent_of_their_mean_size": 6.3}}}]}